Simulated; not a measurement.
{"formula": "PuTiO5", "space_group": "C2/m", "property": "refractive index and optical absorption", "method": {"name": "r²SCAN by independent particles, moved to HSE06's gap, without excitons, local fields, phonons or spin–orbit coupling", "program": "dft", "known_error": "We have no test on magnets, and in our tests on 54 other crystals with direct gaps over 1.2 eV, it missed the refractive index measured below the gap by 3% on average."}, "notes": ["Spin–orbit coupling, which is left out, splits a partly filled f shell, and may change the gap and this spectrum markedly.", "The onsets share the error of HSE06's gap. We have no test on such magnets, and in our tests on four magnetic dioxides of actinides HSE06 missed the measured gap by 0.3 eV on average.", "The remaining notes are on the crystal's structure and ground state.", "A partly filled 5f shell has several states in r²SCAN, and a calculation can end in one that is up to 0.1 eV per atom above the lowest, with another gap and another ranking of the magnetic orders. An order of the 5f electrons can distort a crystal far more here than it really does: in our tests it strained a cubic one by 3.5%.", "r²SCAN puts the filled 5f levels of plutonium too high and the empty ones too low, so the real gap may be much wider than r²SCAN's, as it was by 1.5 to 2 eV in our tests of three dioxides.", "r²SCAN can choose the wrong magnetic order, or give one to a crystal that really has none."], "caution": "Some of these results are doubtful; see the notes after them.", "values": {"refractive_index_at_long_wavelengths": 2.44, "electronic_permittivity": 5.95, "refractive_index_at_589_nm": 2.67, "refractive_index_at_589_nm_by_polarisation": {"at 16° from a": 2.37, "at 56° from c": 2.52, "along b": 3.07}, "birefringence_at_long_wavelengths": 0.419, "birefringence_at_589_nm": 0.698, "abbe_number": null, "onset_of_direct_absorption_at_1_per_μm_eV": 2.61, "onset_above_band_gap_eV": 0.15, "onset_of_direct_absorption_at_10_per_μm_eV": 2.61, "direct_absorption_at_589_nm_per_μm": 0, "efficiency_of_an_ideal_solar_cell_0.5_μm_thick_by_direct_absorption_percent": 9.2}, "structure": {"cell": {"a": 9.956, "b": 3.71, "c": 6.292, "beta": 129.17}, "sites": [["Pu", "2a", 0, 0, 0], ["Ti", "2d", 0, 0.5, 0.5], ["O", "2c", 0, 0, 0.5], ["O", "4i", 0.2322, 0, 0.2825], ["O", "4i", 0.4637, 0, 0.1614]], "relaxed_in": "r²SCAN", "starting_structure": "a calculated one from the Alexandria database"}, "ground_state": {"method": "r²SCAN", "program": "dft", "energy_above_hull_meV_per_atom": 94, "magnetic_order": "antiferromagnetic"}, "notes_on_the_results": {"notes": ["Every transition is moved up by 1.47 eV, which makes the least direct gap 2.61 eV, as in HSE06. The band gap in HSE06 is 2.46 eV, and without phonons nothing is absorbed between the two.", "The transition across r²SCAN's least direct gap is weak: its Kane energy 2|p|²/m is 0.13 eV, as a mean over polarisations. No transition at that point up to 3.0 eV higher has a mean Kane energy of 1 eV. But absorption is strong just above that gap, so the transition across the least direct gap doesn't describe the edge.", "Some polarisation reaches 1 per μm at 2.61 eV, and at 3.16 eV all of them do, a spread of 0.55 eV. The first polarisation lies along b and the last at 17° from a, 90° apart. In between, the strongest absorption falls back to 0.70 per μm, at 2.94 eV.", "Up to 10 eV, the mean ε₂, smoothed by 0.1 eV, has peaks of 6.2 at 4.4 eV, 6.8 at 6.0 eV and 5.2 at 9.6 eV.", "The mean index rises by 0.7642 from 656 to 486 nm, for an Abbe number of 2.2, which doesn't count, since the crystal absorbs at or near those wavelengths.", "Sunlight (AM1.5G) offers 6.7 mA/cm² above the band gap of 2.46 eV, of which a film 500 nm thick on a mirror, with no reflection at its front, absorbs 4.6 by direct transitions. With only the radiative loss of a perfect absorber with that gap, a film's efficiency would be 9.2%. That is as uncertain as the absorption near the edge.", "The shift exceeds the gap that it corrects, so the strength of the absorption near the edge is uncertain. Where that absorption is strong, the index is uncertain too, even at long wavelengths. In a magnet one shift for all transitions is crude, and those within an ion's own shell, which colour many such crystals, are missing. With Pu, spin–orbit coupling could lower the edge by anything from almost nothing to about 1.2 eV, and no value from this spectrum is corrected for that. If p, d or f levels of Pu form a band edge, spin–orbit coupling mixes them, which can brighten a weak or forbidden transition, though not one that parity forbids, and can shrink the spread between polarisations. r²SCAN misplaces the f levels of Pu, so the transitions from or to them are unreliable.", "The remaining notes are on the crystal's structure and ground state.", "The crystal's relaxation began in space group Immm with 7 atoms in the primitive cell, and didn't keep that symmetry.", "The ground state's moments on plutonium are the spins alone, without the orbital moments that spin–orbit coupling brings. The real moments on plutonium, and their order, may be quite different, or they may vanish."]}, "run_times": {"this_property": ["HSE06 single point with band energies, 2 runs (14 atoms, 60 k-points, bands at 7 k-points, spin-polarised): 7.9 to 9.1 min each on 16 vCPUs (Intel Xeon).", "PBEsol+U single point, 2 runs (14 atoms, 16 k-points, spin-polarised): 11 to 22 s each on 4 vCPUs (Intel Xeon).", "PBEsol+U search for the lowest filling of the orbitals (14 atoms, 16 k-points, spin-polarised, light settings): 2.8 min on 4 vCPUs (Intel Xeon).", "r²SCAN single point with independent-particle optics, 2 runs (14 atoms, 200 k-points, spin-polarised): 45 s (1 k-point for the optics, 53 empty bands) and 3.5 min (75 empty bands, k·p interpolation between the k-points) on 16 vCPUs.", "Together these used 5.9 vCPU-hours."]}}